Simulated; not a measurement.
{"material": "amorphous SiO₂/largely crystalline HfO₂ with an oxide layer of 75% La and 25% Mg", "family": "dipole layers between amorphous silica and largely crystalline hafnia", "design": {"dopant": "La", "codopant": "Mg", "share": 25}, "added_cations_1e14_per_cm2": {"La": 5.44, "Mg": 1.81}, "method": "Learned potentials made this structure. NEP89 quenched the two films, and PET-MAD relaxed them, and then, with every mass set to 25 u, melted the middle of the stack at 5000 K, held it at 3200 K for 4.5 ps, cooled it to 1400 K in 9 ps and then to 100 K, and relaxed it. r²SCAN at 500 eV (PAW, Γ point, dipole correction) then relaxed it for up to 12 steps, towards 0.12 eV/Å. Atoms tagged 0 stayed where the potentials put them, and those tagged 2 moved as one body. The undoped stacks' and crystalline oxides' values were calculated beforehand in the DFT code, with the same PAW files. A threshold shift is the vacuum step of a blank, which is the same stack with a layer of HfO₂, less this stack's.", "check_against_measurements": "This method missed its check: for six elements, differences between mean shifts were 0.32 V off, where 0.25 was allowed and predicting no change gives 0.44. That supports a large change's direction, and not its size. The other quantities are unchecked.", "limits": "There is no silicon channel, gate metal or fixed charge, and the layer was put at the interface by hand. The potentials have no explicit long-range electrostatics. PET-MAD's energies favour large dipoles more than r²SCAN's do, so it probably exaggerates differences between layers. The slab's free faces can set its gap. The melt's height is fixed by an assumed volume for each oxide, which the added thickness mostly repeats.", "note": "This is one small glass. Its step scatters from glass to glass by 0.6 to 1.2 V, depending on the layer, so only the mean of many is a prediction. A state's shares are as the DFT code divides it among the atoms, and another division would give other shares.", "zero_of_the_shifts": "The blank only adds HfO₂ to HfO₂, which should shift nothing, yet its vacuum step lies 0.26 ± 0.05 V from that of the stack with no layer, for an unknown cause. So the zero of these shifts is unsure by about that much, and those from the blank were mostly more negative than the measured ones.", "threshold_shift_of_all_cells_V": {"mean": -0.544, "standard_error": 0.069, "cells": 126, "mean_from_the_stack_with_no_layer": -0.279}, "r2SCAN": {"vacuum_step_hafnia_less_silica_eV": -1.636, "slab_gap_eV": 3.74, "highest_filled_state_shares": {"O": 0.94, "Si": 0.02, "Hf": 0.0, "La": 0.04, "Mg": 0.0}, "lowest_empty_state_shares": {"O": 0.41, "Si": 0.0, "Hf": 0.59, "La": 0.01, "Mg": 0.0}, "threshold_shift_V": -0.291, "largest_force_left_eV_per_angstrom": 0.098, "dopants": {"La": {"effective_coordination_number": 4.85, "oxygen_bond_angstrom": 2.388, "share_of_its_oxygens_on_Si": 0.59, "share_of_its_oxygens_on_Hf": 0.27}, "Mg": {"effective_coordination_number": 4.84, "oxygen_bond_angstrom": 2.075, "share_of_its_oxygens_on_Si": 0.75, "share_of_its_oxygens_on_Hf": 0.38}}, "Si_O_Si_bridges": 42, "oxygens_on_one_Si": 12, "O_O_bonds": 0}, "structure_from_the_learned_potentials": {"cell_angstrom": [10.5, 10.5, 29.0], "elements": "O O O O Si O O Si Si Si O O Si O O O O Si Si O O O O O Si Si O Si O O O O O Si Si Si O Si Si Si Si O O O O O O Si O O O O O O O O O O Si Si Si O O Si O O Si O O O Si O O O O O Hf O O Hf O O O O Hf O O O O O O O Hf O Hf O Hf O O Hf O O Hf Hf Hf Hf O Hf Hf O O Hf O O Hf O O O O O O Hf Hf O Hf O O O O O Hf Hf Hf O O Hf O Hf O O Hf O O O O La O La O O La Mg O Mg La O O O O La O La O", "tags": "1011010000011000100100010110010101111111100011011001010111101110100100012111122221221221111122111222111211122112121221212111211212122222122112221111111111111111111", "positions_angstrom": [[2.658, 6.891, 9.96], [8.428, 9.501, 7.287], [1.316, 2.716, 9.383], [0.418, 9.522, 17.963], [6.46, 1.243, 5.811], [7.859, 7.265, 11.922], [7.334, 5.438, 5.528], [0.918, 10.482, 6.325], [5.293, 10.36, 8.056], [8.407, 6.592, 5.986], [3.147, 2.494, 5.894], [0.802, 5.464, 13.267], [6.762, 7.999, 11.064], [2.041, 4.934, 5.864], [6.105, 4.55, 7.778], [6.341, 0.931, 7.403], [5.117, 10.348, 9.631], [0.314, 2.493, 8.138], [7.405, 8.448, 7.983], [1.854, 9.888, 10.013], [0.814, 1.424, 7.048], [8.409, 8.034, 5.156], [5.873, 8.886, 7.594], [4.585, 5.12, 10.014], [0.693, 5.272, 6.732], [5.082, 10.26, 11.233], [5.291, 1.318, 11.708], [3.574, 0.929, 5.939], [9.287, 2.164, 8.531], [5.513, 2.837, 9.616], [3.861, 0.274, 7.415], [3.658, 9.868, 11.849], [2.281, 0.068, 5.427], [0.557, 9.445, 9.17], [5.016, 10.102, 15.699], [2.216, 4.858, 12.872], [6.667, 3.439, 12.061], [1.139, 6.54, 9.513], [9.19, 1.493, 10.016], [6.431, 3.575, 13.684], [1.992, 9.761, 11.659], [7.872, 6.982, 7.478], [10.147, 10.115, 5.377], [5.003, 0.852, 5.141], [6.338, 9.427, 11.781], [0.196, 7.89, 9.63], [0.218, 3.897, 7.397], [6.314, 2.333, 10.932], [1.458, 0.57, 12.432], [9.927, 5.966, 5.961], [1.153, 6.205, 7.96], [5.224, 7.367, 10.906], [7.592, 0.254, 5.151], [5.209, 8.723, 16.585], [3.555, 4.084, 7.905], [7.653, 1.488, 10.511], [3.333, 5.853, 12.206], [7.902, 2.218, 17.818], [0.757, 3.577, 10.648], [6.264, 4.364, 6.146], [3.957, 6.369, 10.805], [9.885, 0.013, 9.767], [0.517, 5.189, 10.287], [4.898, 4.13, 8.818], [6.056, 5.041, 14.23], [6.743, 2.852, 5.696], [3.355, 4.049, 6.279], [1.868, 3.569, 11.816], [0.94, 9.397, 7.529], [4.732, 4.597, 5.591], [8.635, 9.6, 5.678], [7.396, 8.392, 9.595], [4.577, 9.632, 22.044], [6.191, 4.72, 19.177], [1.394, 8.408, 12.227], [2.871, 4.528, 16.731], [0.967, 4.455, 17.235], [7.346, 0.886, 23.803], [2.048, 9.63, 21.837], [0.806, 2.632, 23.426], [7.346, 7.888, 23.815], [5.358, 2.401, 19.26], [7.346, 4.381, 23.81], [4.902, 4.386, 23.852], [4.206, 0.947, 18.567], [4.902, 7.88, 23.854], [4.581, 2.634, 22.038], [8.63, 7.896, 20.209], [8.214, 0.886, 20.05], [8.514, 4.331, 20.228], [3.319, 4.453, 20.207], [0.887, 6.48, 17.79], [6.051, 2.633, 23.432], [9.824, 9.632, 22.046], [4.342, 4.198, 18.291], [3.802, 6.286, 18.378], [7.256, 2.817, 19.622], [4.904, 0.885, 23.854], [7.297, 6.141, 21.854], [6.049, 9.632, 23.435], [9.584, 0.735, 16.113], [3.276, 8.035, 20.17], [9.564, 0.977, 18.086], [0.801, 6.133, 23.428], [1.575, 2.572, 19.743], [1.717, 9.66, 19.719], [0.762, 7.825, 19.988], [3.463, 7.882, 22.323], [6.045, 6.133, 23.435], [0.964, 4.515, 19.365], [2.954, 2.554, 18.31], [8.71, 7.884, 22.337], [8.4, 9.426, 18.043], [7.296, 9.634, 21.85], [7.486, 6.069, 19.726], [4.58, 6.135, 22.035], [10.158, 4.386, 23.857], [5.573, 3.873, 16.738], [2.099, 7.886, 23.801], [6.212, 7.65, 19.386], [9.826, 6.136, 22.042], [2.14, 6.193, 19.68], [7.308, 9.49, 19.729], [3.019, 0.828, 20.244], [3.466, 4.384, 22.32], [6.426, 0.058, 15.032], [5.262, 2.618, 14.293], [2.052, 2.635, 21.837], [3.041, 9.688, 18.123], [2.099, 4.38, 23.794], [4.528, 8.175, 18.445], [3.468, 0.883, 22.321], [8.714, 4.385, 22.335], [10.159, 0.884, 23.855], [9.828, 2.636, 22.043], [0.804, 9.63, 23.427], [1.568, 1.574, 15.083], [8.716, 0.884, 22.332], [2.099, 0.881, 23.791], [5.494, 10.021, 19.193], [9.947, 7.792, 18.486], [2.05, 6.139, 21.842], [10.157, 7.881, 23.859], [7.301, 2.638, 21.848], [9.941, 2.622, 11.042], [3.244, 1.653, 13.444], [8.54, 6.361, 18.044], [10.124, 2.397, 14.46], [7.741, 3.062, 14.564], [4.85, 0.935, 16.684], [7.819, 5.193, 15.975], [4.356, 4.358, 15.248], [3.698, 10.072, 14.782], [6.39, 2.076, 15.979], [9.97, 7.327, 12.94], [10.221, 9.09, 14.503], [8.493, 7.005, 14.996], [2.945, 4.019, 14.009], [10.092, 4.242, 15.845], [8.202, 9.175, 15.531], [0.316, 2.56, 17.985], [1.434, 9.904, 15.662], [0.482, 0.822, 19.8]]}, "structure_after_r2SCAN": {"cell_angstrom": [10.5, 10.5, 29.0], "elements": "O O O O Si O O Si Si Si O O Si O O O O Si Si O O O O O Si Si O Si O O O O O Si Si Si O Si Si Si Si O O O O O O Si O O O O O O O O O O Si Si Si O O Si O O Si O O O Si O O O O O Hf O O Hf O O O O Hf O O O O O O O Hf O Hf O Hf O O Hf O O Hf Hf Hf Hf O Hf Hf O O Hf O O Hf O O O O O O Hf Hf O Hf O O O O O Hf Hf Hf O O Hf O Hf O O Hf O O O O La O La O O La Mg O Mg La O O O O La O La O", "tags": "1011010000011000100100010110010101111111100011011001010111101110100100012111122221221221111122111222111211122112121221212111211212122222122112221111111111111111111", "positions_angstrom": [[2.701, 6.948, 9.901], [8.428, 9.501, 7.287], [1.338, 2.717, 9.371], [0.667, 9.985, 18.023], [6.46, 1.243, 5.811], [7.939, 7.27, 11.883], [7.334, 5.438, 5.528], [0.918, 10.482, 6.325], [5.293, 10.36, 8.056], [8.407, 6.592, 5.986], [3.147, 2.494, 5.894], [0.714, 5.395, 13.22], [6.808, 7.996, 11.062], [2.041, 4.934, 5.864], [6.105, 4.55, 7.778], [6.341, 0.931, 7.403], [5.136, 10.369, 9.634], [0.314, 2.493, 8.138], [7.405, 8.448, 7.983], [1.87, 9.917, 10.039], [0.814, 1.424, 7.048], [8.409, 8.034, 5.156], [5.873, 8.886, 7.594], [4.554, 5.102, 10.028], [0.693, 5.272, 6.732], [5.129, 10.271, 11.235], [5.362, 1.331, 11.723], [3.574, 0.929, 5.939], [9.287, 2.164, 8.531], [5.522, 2.845, 9.626], [3.861, 0.274, 7.415], [3.706, 9.868, 11.851], [2.281, 0.068, 5.427], [0.581, 9.464, 9.183], [5.21, 10.45, 15.727], [2.195, 4.922, 12.832], [6.695, 3.549, 12.012], [1.169, 6.572, 9.503], [9.215, 1.515, 10.025], [6.512, 3.825, 13.63], [2.033, 9.782, 11.686], [7.872, 6.982, 7.478], [10.147, 10.115, 5.377], [5.003, 0.852, 5.141], [6.377, 9.424, 11.776], [0.221, 7.911, 9.623], [0.218, 3.897, 7.397], [6.355, 2.379, 10.94], [1.549, 0.586, 12.499], [9.927, 5.966, 5.961], [1.153, 6.205, 7.96], [5.271, 7.351, 10.897], [7.592, 0.254, 5.151], [5.458, 9.1, 16.645], [3.555, 4.084, 7.905], [7.689, 1.521, 10.546], [3.275, 5.941, 12.167], [8.161, 2.693, 17.844], [0.794, 3.602, 10.626], [6.264, 4.364, 6.146], [3.971, 6.403, 10.772], [9.906, 0.032, 9.78], [0.589, 5.209, 10.282], [4.898, 4.13, 8.818], [6.091, 5.284, 14.152], [6.743, 2.852, 5.696], [3.355, 4.049, 6.279], [1.918, 3.592, 11.798], [0.94, 9.397, 7.529], [4.732, 4.597, 5.591], [8.635, 9.6, 5.678], [7.414, 8.412, 9.589], [4.804, 10.115, 22.082], [6.511, 5.222, 18.932], [1.382, 8.439, 12.237], [2.994, 4.994, 16.764], [1.104, 4.96, 17.31], [7.573, 1.368, 23.842], [2.275, 10.113, 21.876], [1.033, 3.115, 23.464], [7.572, 8.371, 23.854], [5.598, 2.912, 19.308], [7.572, 4.864, 23.848], [5.129, 4.869, 23.89], [4.461, 1.432, 18.6], [5.129, 8.363, 23.893], [4.808, 3.117, 22.077], [8.871, 8.364, 20.254], [8.442, 1.375, 20.1], [8.711, 4.822, 20.269], [3.571, 4.938, 20.229], [1.138, 6.966, 17.898], [6.278, 3.116, 23.471], [10.051, 10.114, 22.085], [4.554, 4.675, 18.272], [4.045, 6.76, 18.4], [7.503, 3.282, 19.63], [5.131, 1.368, 23.893], [7.524, 6.624, 21.893], [6.276, 10.115, 23.474], [9.803, 1.107, 16.142], [3.514, 8.498, 20.221], [9.804, 1.426, 18.09], [1.027, 6.616, 23.467], [1.824, 3.035, 19.766], [1.966, 10.14, 19.762], [1.005, 8.309, 20.072], [3.69, 8.365, 22.362], [6.272, 6.616, 23.474], [1.187, 4.978, 19.444], [3.201, 3.015, 18.332], [8.937, 8.367, 22.375], [8.639, 9.917, 18.125], [7.522, 10.117, 21.889], [7.721, 6.551, 19.714], [4.806, 6.617, 22.074], [10.385, 4.869, 23.895], [5.652, 4.161, 16.675], [2.326, 8.369, 23.84], [6.437, 8.134, 19.487], [10.053, 6.619, 22.081], [2.379, 6.664, 19.715], [7.536, 9.972, 19.791], [3.269, 1.308, 20.281], [3.692, 4.867, 22.359], [6.625, 0.376, 15.044], [5.356, 2.847, 14.246], [2.279, 3.118, 21.876], [3.296, 10.153, 18.186], [2.326, 4.862, 23.833], [4.764, 8.648, 18.518], [3.694, 1.366, 22.359], [8.94, 4.868, 22.374], [10.386, 1.367, 23.893], [10.055, 3.119, 22.081], [1.031, 10.113, 23.466], [1.689, 1.871, 14.982], [8.943, 1.367, 22.371], [2.326, 1.363, 23.83], [5.742, 10.508, 19.237], [10.197, 8.281, 18.572], [2.276, 6.622, 21.88], [10.384, 8.364, 23.898], [7.528, 3.121, 21.887], [9.975, 2.664, 11.032], [3.35, 1.813, 13.332], [8.762, 6.896, 18.032], [10.34, 2.96, 14.508], [7.855, 3.402, 14.53], [5.07, 1.279, 16.717], [7.802, 5.505, 16.056], [4.395, 4.578, 15.182], [3.881, 10.393, 14.834], [6.532, 2.385, 15.896], [9.957, 7.428, 13.083], [10.36, 9.097, 14.764], [8.315, 7.295, 14.97], [2.931, 4.162, 14.018], [10.185, 4.764, 15.956], [8.32, 9.444, 15.694], [0.558, 3.033, 18.008], [1.54, 10.24, 15.652], [0.727, 1.296, 19.832]]}, "run_times": ["melt and quench of 2 cells with the learned potential PET-MAD, 64 runs (163 atoms): 2,056 to 5,463 s each on 4 vCPUs (AMD EPYC, Intel Xeon).", "r²SCAN relaxation, 126 runs (163 atoms): 130 to 1,142 s each on 16 vCPUs (AMD EPYC, Intel Xeon).", "HSE06 single point, 4 runs (163 atoms): 418 to 1,018 s each on 16 vCPUs (AMD EPYC, Intel Xeon)."]}